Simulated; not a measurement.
{"title": "HF adding across the Sn–O back bond of (*O)₃SnF, on α-cristobalite SiO₂(101) with 4.9 single silanols per nm²", "sort": "addition across a back bond", "process": "chemical etching, by neutral molecules or atoms in a vacuum, with no ions, light or solvent", "equation": "(*O)₃SnF + HF(g) → (*O)₂SnF₂···*OH", "notation": "A star marks an atom that is bound to the rest of the solid, a dot a dangling bond, and (g) one molecule or atom in the gas.", "surface": "α-cristobalite SiO₂(101) with 4.9 single silanols per nm². Sn took the place of the reacting Si atom. On the reacting Sn atom, F took the place of OH.", "molecules": ["HF, hydrogen fluoride"], "series": [{"series": "A molecule breaks one of a surface atom's bonds (the proton's relay: none; the surface: α-cristobalite SiO₂(101) with 4.9 single silanols per nm²; the site: 1; the bond: to *O (a back bond); the atom's end groups: F; the atom's bonds to the solid: 3; the reacting element: Sn)", "what_changes": "the etchant", "here": "HF"}, {"series": "A molecule breaks one of a surface atom's bonds (the etchant: HF; the surface: α-cristobalite SiO₂(101) with 4.9 single silanols per nm²; the site: 1; the bond: to *O (a back bond); the atom's end groups: F; the atom's bonds to the solid: 3; the reacting element: Sn)", "what_changes": "the proton's relay", "here": "none"}, {"series": "A molecule breaks one of a surface atom's bonds (the etchant: HF; the proton's relay: none; the surface: α-cristobalite SiO₂(101) with 4.9 single silanols per nm²; the site: 1; the bond: to *O (a back bond); the atom's end groups: F; the atom's bonds to the solid: 3)", "what_changes": "the reacting element", "here": "Sn"}, {"series": "A molecule breaks one of a surface atom's bonds (the etchant: HF; the proton's relay: none; the surface: α-cristobalite SiO₂(101) with 4.9 single silanols per nm²; the site: 1; the atom's end groups at first: F; the reacting element: Sn; the kind of bond: one to the solid; the earlier steps' gas: HF)", "what_changes": "the number of earlier steps on that atom", "here": "0, (*O)₃SnF, bond to *O (a back bond)"}], "method": {"slab": "The slab was cut from the bulk crystal, with two sheets of tetrahedra. Its lowest layers are held at the bulk's places, and their cut bonds are capped with H. Its top was annealed with the learned potential PET-MAD-S 1.6, and r²SCAN+rVV10 then chose among several forms. For this record DFT relaxed all but the 40 held atoms of the slab's 111 (SnSi₃₁H₁₅O₆₃F), in a periodic cell of 12.86 by 12.86 Å at 99° (1.63 nm²) that is 22.5 Å high. The cell's sides and the held atoms' places were set beforehand, with our DFT code, another plane-wave PAW code.", "dft": "Plane-wave PAW DFT in VASP 6.6.1, with a cutoff of 500 eV, the Γ point alone, Gaussian smearing of 0.01 eV and a dipole correction. Each gas is one molecule in a box, at the same cutoff. The PAW datasets are VASP's F_GW_new, H_GW, O_GW_new, Si and Sn_d, whose projectors are applied in real space on slabs. Structures were converged on r²SCAN+rVV10's own forces, to 0.03 eV/Å unless a doubt says otherwise, by our optimiser, in which a learned potential only chooses the next point. A few later relaxations took BFGS steps instead. Each energy is then a single point from a fresh start, with its total moment held at a whole number. Where a closed shell on a slab had orbitals that polarise easily, or a narrow gap, a start with opposed moments was tried too, and a triplet if that won, if the gap was narrow or, in r²SCAN+rVV10, if one atom had filled and empty levels close together. A molecule with a small gap was tried at other total moments. Other methods began from r²SCAN+rVV10's moments, and on a slab kept an open shell's total. The lowest state is given, and that search can miss a lower one. The values in HSE06-D3(BJ), rev-vdW-DF2 and RPBE are such single points on r²SCAN+rVV10's structures, and not those methods' own minima or saddles. RPBE has no dispersion term, so can put a state that dispersion binds, as it does a large adsorbed molecule, far too high. Short launches in RPBE start each run, seed its spins, and print the charges of r²SCAN+rVV10's orbitals, which they then hold still. Their energies and forces, of which VASP can warn, aren't used. HSE06's exact exchange is on VASP's coarser grid (PRECFOCK = Fast), which by an estimate puts about 1% of such cases off by 0.02 to 0.05 eV, or over 10% of a small value.", "search": "Paths were searched with the potential PET-MAD (PET-MAD-S 1.6, learned from r²SCAN without spin), with D3(BJ) added. From 3 choices of reacting atoms it relaxed 185 poses with the bonds half made, tried to climb from 14 of them to saddles, and drove the bonds from 16 other starts, and found 26 paths, repeats included. 5 of the lowest paths were then tried in DFT. The record gives one that runs downhill from the gas if there is one, and otherwise the lowest, preferring those without side reactions. Each saddle has a negative curvature in DFT, and was followed down on both sides. A lower path, or another reaction altogether, may exist. Any barrier between the gas and the path's start wasn't searched for in DFT. Beside those counts, a second search from 30 new starts, with another learned potential, offered DFT two further paths. The lowest product was also sought by a second search, from new starts. Adsorbed forms were then sought again, by 114 relaxations on PET-MAD, this time also keeping those in which a proton passes to a base. DFT relaxed none of the new forms.", "clusters": "A value “on a cluster” is the slab's in HSE06-D3(BJ), plus the named method's less HSE06-D3(BJ)'s on H10F2O4Si2Sn, which is cut from each structure around the reacting atoms, with H on its 8 cut bonds. A gas is its own cluster. Those runs are PySCF's, all-electron and scalar-relativistic (X2C), with density fitting and no counterpoise correction. The functionals are in x2c-TZVPPall with added diffuse functions, and the VV10 and rVV10 terms are evaluated on densities that were converged without them. CCSD(T) is on restricted Hartree–Fock orbitals in x2c-TZVPPall, with a frozen core, and without the empty natural orbitals that MP2 and HSE06 hardly fill. MP2 adds those orbitals and the step to x2c-QZVPPall with diffuse functions, without extrapolating. Whatever the cluster leaves out, such as most of a molecule's binding by dispersion, stays the hybrid's. As a test of the cut, the change from r²SCAN+rVV10 to HSE06-D3(BJ) in the barrier differs by 0.02 eV between cluster and slab, or 6% of that value. In six steps of deposition, ωB97M-V's values on a cluster lay a mean 0.07 eV (6%) from its values on the whole slab in our DFT code, mostly binding more, and 0.19 eV (25%) for one adsorption.", "zero_point_terms": "They are harmonic, from the vibrations of 8 atoms at and around the reacting bonds, with all the others held. DFT's are from central differences of 0.03 Å, which soften the turning of an X–H, so that a free H₂'s or HF's reads up to about 200i cm⁻¹. "}, "known_errors": ["Where 17 saddles from the same search were set against experiments, mostly for small molecules on silicon and metals, r²SCAN+rVV10's energy from the gas was off by 0.38 eV on average (70% of their mean size), and too low in 16. Against seven measured activation energies of eliminations from silanes, halodisilanes and germanes in the gas, r²SCAN+rVV10 with zero-point terms was off by 0.18 eV on average (8%), and missed our mark on the changes between like reactions (0.28 eV off, or about 100% of their mean size). On those molecules ωB97M-V (7%) and CCSD(T) (5%) met our marks. The highest step of one atom's removal didn't predict the measured activation energies of eight whole etches of Si and SiO₂, and missed our mark. Three of those, all by halogens or their atoms, had a stage for which no path to a stable product was found, and the other five were off by 0.8 eV on average (about 80%). These checks, and any counts of repeated searches, are from calculations in our DFT code, another code. The quickest 26 of 28 steps that were searched afresh in both codes had the same sort of outcome, though in one a search found only a part of the path. Their r²SCAN+rVV10 barriers and other energies differed by a mean 0.018 eV (under 2%), and by at most 0.05 eV but for two reaction energies (0.13 and 0.28 eV), whose searches probably found different products. The other 2 weren't compared.", "In a random 44 steps with a whole barrier, a harder search from another seed moved that by a mean 0.04 eV (3%), and lowered no highest saddle by over 0.05 eV, but in two it found only a barrier 0.3 or 0.5 eV (5 or 48%) higher. Of eight with a partial or stray path, it lowered one by 1.05 eV (75% of those barriers' mean). Of 11 with no barrier, it gave a saddle in one. ", "Energies are electronic ones, extrapolated to no smearing, with no zero-point, thermal or entropy terms and no spin–orbit coupling. They hold for this slab and coverage, and the slab's size wasn't varied for this case.", "A lower adsorbed form may still lie nearby. "], "reacting_bonds": {"mechanism_searched": "The reacting Sn atom gains F, and its O gains H. The learned potential found no product in which those two stay apart, so they may keep a dative bond (···).", "site_and_mechanism": "directly", "bonds_to_form": ["Sn81–F112", "O85–H113"], "bonds_to_break": ["F112–H113"], "bonds_free_to_break_or_stay": ["Sn81–O85"]}, "outcome": "One saddle was found on the path.", "values": [{"quantity": "barrier", "definition": "The energy of the saddle less that of the adsorbed complex. The path itself starts 0.19 eV above the latter, and no barrier between those two was calculated.", "eV": {"r²SCAN+rVV10": 0.3, "CCSD(T) on a cluster": 0.27, "HSE06-D3(BJ)": 0.26, "rev-vdW-DF2": 0.28, "RPBE": 0.17, "ωB97M-V on a cluster": 0.29}, "agreement": "The slab's 3 methods with dispersion span 0.04 eV, or 13% of r²SCAN+rVV10's value.", "zero_point_term_to_add_eV": {"r²SCAN+rVV10": -0.03}}, {"quantity": "saddle's energy from the gas", "definition": "The energy of the saddle less that of the reactants apart. It's negative where the saddle lies below the gas's level.", "eV": {"r²SCAN+rVV10": -0.4, "CCSD(T) on a cluster": -0.11, "HSE06-D3(BJ)": -0.21, "rev-vdW-DF2": -0.29, "RPBE": 0.05, "ωB97M-V on a cluster": -0.2}, "agreement": "The slab's 3 methods with dispersion agree on the sign, and span 0.19 eV, or 48% of r²SCAN+rVV10's value. RPBE, without dispersion, has the opposite sign to r²SCAN+rVV10.", "zero_point_term_to_add_eV": {"r²SCAN+rVV10": 0.01}}, {"quantity": "reverse barrier", "definition": "The energy of the saddle less that of the path's end.", "eV": {"r²SCAN+rVV10": 0.51, "CCSD(T) on a cluster": 0.57, "HSE06-D3(BJ)": 0.51, "rev-vdW-DF2": 0.43, "RPBE": 0.44, "ωB97M-V on a cluster": 0.58}, "agreement": "The slab's 3 methods with dispersion span 0.08 eV, or 16% of r²SCAN+rVV10's value.", "zero_point_term_to_add_eV": {"r²SCAN+rVV10": -0.11}}, {"quantity": "adsorption energy", "definition": "The energy of the adsorbed complex less that of the reactants apart. It's negative where the gas binds, before it reacts. Only places near the reacting sites were searched.", "eV": {"r²SCAN+rVV10": -0.7, "CCSD(T) on a cluster": -0.38, "HSE06-D3(BJ)": -0.47, "rev-vdW-DF2": -0.57, "RPBE": -0.11, "ωB97M-V on a cluster": -0.49}, "agreement": "The slab's 3 methods with dispersion agree on the sign, and span 0.23 eV, or 33% of r²SCAN+rVV10's value. RPBE, without dispersion, has the same sign as r²SCAN+rVV10.", "zero_point_term_to_add_eV": {"r²SCAN+rVV10": 0.04}}, {"quantity": "reaction energy", "definition": "The energy of the path's end less that of the reactants apart. It's negative where the step releases energy. The product is the minimum in which this path ends, and may not be the lowest.", "eV": {"r²SCAN+rVV10": -0.91, "CCSD(T) on a cluster": -0.68, "HSE06-D3(BJ)": -0.71, "rev-vdW-DF2": -0.72, "RPBE": -0.38, "ωB97M-V on a cluster": -0.78}, "agreement": "The slab's 3 methods with dispersion agree on the sign, and span 0.20 eV, or 22% of r²SCAN+rVV10's value. RPBE, without dispersion, has the same sign as r²SCAN+rVV10.", "zero_point_term_to_add_eV": {"r²SCAN+rVV10": 0.11}}, {"quantity": "reaction energy to the lowest product found", "definition": "The same equation's energy, to the lowest product found, which was built from another halogen's product of this step, and relaxed by DFT. No path to that product was calculated. This case's series take this value. Its route or site: directly. In it O57 is bonded to H113, Si53 and Sn81; Sn81 is bonded to F112, O85, O78, F111 and O57; F112 is bonded to Sn81; H113 is bonded to O57.", "eV": {"r²SCAN+rVV10": -0.99, "HSE06-D3(BJ)": -0.79, "rev-vdW-DF2": -0.81, "RPBE": -0.47}, "agreement": "The slab's 3 methods with dispersion agree on the sign, and span 0.20 eV, or 20% of r²SCAN+rVV10's value. RPBE, without dispersion, has the same sign as r²SCAN+rVV10."}], "rate_constants": {"about": "log₁₀ of rates in s⁻¹ over one saddle at one site, by harmonic transition-state theory. Each takes its method's energies, and r²SCAN+rVV10's quantum vibrations of the atoms that the zero-point terms cover, with those under 50 cm⁻¹ raised to that. The spread is that of the methods with dispersion. It isn't the whole error, since tunnelling, other paths, anharmonic motion and the other atoms' entropy are left out. None is given where a barrier is too low for the theory, or from a molecule that the method binds by under 3kT. They haven't been checked against measurements, and aren't rates of growth or etching.", "tables": [{"of": "From the gas over the saddle. It's for a free site and an ideal gas at 1 Torr, and holds while adsorbed molecules mostly desorb again. None is given where they would mostly fill the site.", "rates": [{"celsius": 25, "log10_per_second": {"r²SCAN+rVV10": null, "CCSD(T) on a cluster": 4.5, "HSE06-D3(BJ)": null, "rev-vdW-DF2": null, "RPBE": 1.8, "ωB97M-V on a cluster": null}}, {"celsius": 250, "log10_per_second": {"r²SCAN+rVV10": null, "CCSD(T) on a cluster": 3.5, "HSE06-D3(BJ)": 4.5, "rev-vdW-DF2": null, "RPBE": 2.0, "ωB97M-V on a cluster": 4.4}}, {"celsius": 600, "log10_per_second": {"r²SCAN+rVV10": 4.8, "CCSD(T) on a cluster": 3.1, "HSE06-D3(BJ)": 3.6, "rev-vdW-DF2": 4.2, "RPBE": 2.1, "ωB97M-V on a cluster": 3.6}, "spread_in_decades": 1.7}]}, {"of": "From the adsorbed complex over the saddle. The molecule can desorb instead, so this doesn't rank gases by how readily they react.", "rates": [{"celsius": 25, "log10_per_second": {"r²SCAN+rVV10": 8.3, "CCSD(T) on a cluster": 8.6, "HSE06-D3(BJ)": 8.8, "rev-vdW-DF2": 8.6, "RPBE": null, "ωB97M-V on a cluster": 8.3}, "spread_in_decades": 0.5}, {"celsius": 250, "log10_per_second": {"r²SCAN+rVV10": 10.3, "CCSD(T) on a cluster": 10.5, "HSE06-D3(BJ)": 10.6, "rev-vdW-DF2": 10.5, "RPBE": null, "ωB97M-V on a cluster": 10.4}, "spread_in_decades": 0.3}, {"celsius": 600, "log10_per_second": {"r²SCAN+rVV10": 11.4, "CCSD(T) on a cluster": 11.6, "HSE06-D3(BJ)": 11.6, "rev-vdW-DF2": 11.6, "RPBE": null, "ωB97M-V on a cluster": 11.5}, "spread_in_decades": 0.2}]}, {"of": "Backwards from the path's end over the saddle.", "rates": [{"celsius": 25, "log10_per_second": {"r²SCAN+rVV10": 5.9, "CCSD(T) on a cluster": 4.8, "HSE06-D3(BJ)": 5.9, "rev-vdW-DF2": 7.2, "RPBE": 7.1, "ωB97M-V on a cluster": 4.7}, "spread_in_decades": 2.5}, {"celsius": 250, "log10_per_second": {"r²SCAN+rVV10": 8.9, "CCSD(T) on a cluster": 8.2, "HSE06-D3(BJ)": 8.9, "rev-vdW-DF2": 9.6, "RPBE": 9.6, "ωB97M-V on a cluster": 8.2}, "spread_in_decades": 1.4}, {"celsius": 600, "log10_per_second": {"r²SCAN+rVV10": 10.5, "CCSD(T) on a cluster": 10.1, "HSE06-D3(BJ)": 10.5, "rev-vdW-DF2": 10.9, "RPBE": 10.9, "ωB97M-V on a cluster": 10.0}, "spread_in_decades": 0.9}]}]}, "states": {"about": "All of these are r²SCAN+rVV10's, unless a key names another method. An atom's number is its place in the cell, and a bonded neighbour is any atom within about 1.3 times the sum of the covalent radii, which at a saddle can be a mere contact. Energies count from the surface before the step, with any arriving gas far away. An imaginary wavenumber is from DFT's curvature along a direction that the optimiser's model gave, so its size is roughly a lower limit. Stiff vibrations are the harmonic ones above 1300 cm⁻¹, of the atoms around the reacting bonds alone. A slab's gap and edges are those of the whole thin slab at its k-points, surface states and underside included, so they aren't the material's own. Where a molecule has no bound empty level, its LUMO is a state of its box. The dipole is the whole cell's, and is positive where its positive end is on top. Bader's charges are from VASP's smooth valence density, in basins that critic2 found, and in tests lay up to 0.23 e from those of our DFT code (about 6% of Si's, and 10% of H's). ", "in_order": [{"state": "the surface before the step", "is": "a minimum", "lengths_Å": {"Sn81–O85": 1.92}, "bonded_neighbours_Å": {"Sn81": "F111 1.90, O85 1.92, O57 1.93, O78 1.93", "O85": "Si61 1.61, Sn81 1.92"}, "bader_charges_e": {"Sn81": 2.56, "O85": -1.42}, "gap_eV": {"r²SCAN+rVV10": 4.96, "HSE06-D3(BJ)": 6.2}, "band_edges_from_the_vacuum_eV": {"r²SCAN+rVV10": {"highest_filled": -8.28, "lowest_empty": -3.32}, "HSE06-D3(BJ)": {"highest_filled": -9.18, "lowest_empty": -2.97}}, "dipole_e_Å": -0.09, "angles_deg": {"Sn81–O85–Si61": 134}}, {"state": "the arriving gas", "is": "a molecule of HF", "lengths_Å": {"F112–H113": 0.92}, "stiff_vibrations_per_cm": [4055], "bonded_neighbours_Å": {"F112": "H113 0.92", "H113": "F112 0.92"}, "bader_charges_e": {"F112": -0.77, "H113": 0.77}, "homo_lumo_gap_eV": {"r²SCAN+rVV10": 9.72, "HSE06-D3(BJ)": 10.73}}, {"state": "the adsorbed complex", "is": "a minimum off the path, the lowest that was found with the gas whole, which may lie at another site", "energy_eV": -0.7, "lengths_Å": {"F112–H113": 1.14, "F112–Sn81": 2.15, "H113–O97": 1.21}, "stiff_vibrations_per_cm": [1341, 1350], "bonded_neighbours_Å": {"Sn81": "F111 1.91, F112 2.15, O85 1.94, O78 1.95, O57 1.98", "O97": "H101 0.99, H113 1.21, Si73 1.70", "F112": "H113 1.14, Sn81 2.15", "H113": "F112 1.14, O97 1.21"}, "bader_charges_e": {"Sn81": 2.65, "O97": -1.45, "F112": -0.77, "H113": 0.72, "sum over the atoms from the gas": -0.05}, "gap_eV": {"r²SCAN+rVV10": 5.32, "HSE06-D3(BJ)": 6.54}, "dipole_e_Å": -0.07, "other_bonds_since_the_reactants": "O97–H113 formed"}, {"state": "the path's start", "is": "a minimum", "energy_eV": -0.5, "lengths_Å": {"Sn81–F112": 2.38, "O85–H113": 1.87, "F112–H113": 0.95, "Sn81–O85": 1.95}}, {"state": "the saddle", "is": "a saddle", "energy_eV": -0.4, "lengths_Å": {"Sn81–F112": 2.15, "O85–H113": 1.26, "F112–H113": 1.12, "Sn81–O85": 2.03}, "angles_deg": {"H113–F112–Sn81": 77, "O85–Sn81–F112": 64, "F112–H113–O85": 139, "Sn81–O85–H113": 80}, "imaginary_wavenumber_per_cm": 486, "stiff_vibrations_per_cm": [1850], "bonded_neighbours_Å": {"Sn81": "O78 1.93, O57 1.94, O85 2.03, F111 1.93, F112 2.15", "O85": "Si61 1.64, Sn81 2.03", "F112": "H113 1.12, Sn81 2.15", "H113": "F112 1.12"}, "bader_charges_e": {"Sn81": 2.62, "O85": -1.44, "F112": -0.73, "H113": 0.7, "sum over the atoms from the gas": -0.03}, "gap_eV": {"r²SCAN+rVV10": 4.68, "HSE06-D3(BJ)": 5.94}, "dipole_e_Å": -0.12}, {"state": "the path's end", "is": "a minimum", "energy_eV": -0.91, "lengths_Å": {"Sn81–F112": 1.93, "O85–H113": 0.97, "F112–H113": 2.01, "Sn81–O85": 2.18}, "stiff_vibrations_per_cm": [3651], "bonded_neighbours_Å": {"Sn81": "F112 1.93, F111 1.97, O57 1.93, O78 1.93, O85 2.18", "O85": "H113 0.97, Si61 1.68, Sn81 2.18", "F112": "Sn81 1.93", "H113": "O85 0.97"}, "bader_charges_e": {"Sn81": 2.63, "O85": -1.45, "F112": -0.7, "H113": 0.7, "sum over the atoms from the gas": 0.0}, "gap_eV": {"r²SCAN+rVV10": 4.84, "HSE06-D3(BJ)": 6.09}, "dipole_e_Å": -0.26}]}, "structures": {"about": "Positions in Å of the reacting groups and the atoms that hold them, with the vacuum along +z. The minima and saddles are r²SCAN+rVV10's. The slab is periodic in its plane, so two bonded atoms may be printed a cell apart.", "the path's start": "O57 5.13 11.01 11.52; Si61 7.48 14.15 11.83; O78 3.41 13.26 12.53; Sn81 5.00 12.27 12.98; O85 6.50 13.52 12.97; F111 4.86 10.98 14.40; F112 4.93 13.70 14.88; H113 5.68 14.16 14.52", "the saddle": "O57 5.15 11.03 11.52; Si61 7.49 14.15 11.83; O78 3.39 13.25 12.53; Sn81 4.91 12.19 13.06; O85 6.49 13.45 12.93; F111 4.66 10.78 14.35; F112 5.23 13.45 14.77; H113 6.04 13.77 14.07", "the path's end": "O57 5.28 11.12 11.58; Si61 7.51 14.18 11.78; O78 3.43 13.25 12.55; Sn81 4.82 12.07 13.20; O85 6.45 13.50 12.89; F111 4.01 10.52 14.08; F112 5.34 12.68 14.95; H113 6.60 13.75 13.82"}, "run_times": ["search for the lowest product with the learned potential PET-MAD and D3(BJ), 2 runs (113 atoms): 302 to 638 s each on 16 vCPUs (AMD EPYC).", "search for the step's paths with the learned potential PET-MAD and D3(BJ) (113 atoms): 3,467 s on 16 vCPUs (AMD EPYC).", "starts for a second search with the learned potential PET-MAD and D3(BJ) (113 atoms): 457 s on 8 vCPUs (AMD EPYC).", "searches for saddles and their ends with a learned potential, and not DFT (113 atoms): 48 s on one shared H100.", "single points on a second search's paths with the learned potential PET-MAD and D3(BJ) (113 atoms): 184 s on 4 vCPUs (AMD EPYC).", "first guesses at the step's saddles with the learned potential PET-MAD and D3(BJ) (113 atoms): 324 s on 16 vCPUs (AMD EPYC).", "relaxations with a learned potential, and not DFT (113 atoms): 29 s on one shared H100.", "checks of the proposed structures with the learned potential PET-MAD and D3(BJ) (113 atoms): 22 s on 8 vCPUs (AMD EPYC).", "search for adsorbed complexes with the learned potential PET-MAD and D3(BJ) (113 atoms): 406 s on 16 vCPUs (Intel Xeon).", "single points of a molecule or a capped cluster in HSE06-D3(BJ), ωB97M-V, r²SCAN+rVV10, in a triple-zeta basis, in PySCF, 5 runs (2 to 19 atoms): 10 to 220 s each on 8 vCPUs (AMD EPYC, Intel Xeon).", "CCSD(T) of a molecule or a capped cluster in a triple-zeta basis, with MP2 in a quadruple-zeta one, in PySCF, 4 runs (17 to 19 atoms): 630 to 1,528 s each on 16 vCPUs (AMD EPYC, Intel Xeon).", "CCSD(T) of a molecule or a capped cluster in a triple-zeta basis, with MP2 in a quadruple-zeta one, in PySCF (2 atoms): 10 s on 8 vCPUs (AMD EPYC)."]}